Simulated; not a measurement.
{"property": "how strain changes a hop's barrier", "host": "rutile GeO2", "formula": "GeO2", "defect": "an interstitial Au", "symbol": "Au_i", "method": "Plane-wave PAW DFT, in a supercell of 144 sites with one k-point away from Γ, Gaussian smearing of 0.01 eV and no symmetry, at 0 K and without vibrations, dispersion or spin–orbit coupling. The starts are the lowest form and the highest saddle of the lowest path for long-range travel that a search with elastic bands had found in r²SCAN, without strain and with an older build. r²SCAN relaxed the atoms to 0.005 eV/Å without strain, and to 0.01 at each strain of the series. The saddle, to twice those forces, came from a minimum-mode search that tested its curvature and order once but not its ends, and was mostly followed by relaxations across that mode and our own Newton steps along it. HSE06 and PBEsol each moved the atoms again, without strain. Each method has its own lattice and elastic constants, and its cutoff's middle is 570 eV in r²SCAN, 510 eV in HSE06 and 510 eV in PBEsol. Each relaxed cell was searched for lower electronic states. A strained one starts from the unstrained structure and magnetic order, so another form may come lower under strain. Dipoles come from the stress less the perfect supercell's, averaged over the defect's own symmetry. Charged formation energies have Kumagai and Oba's correction, with r²SCAN's static permittivity and its slope in the strain. Their dipoles take the band edge's own slope, in place of the program's estimated offset. A barrier is a plain difference of energies.", "known_error": "This kind missed its check against measurements. The main methods missed five measured migration volumes, all small, by 93% of their mean size on average. Only one was in a host with a gap, germanium, where r²SCAN has the right sign but over twice the size. No saddle's anisotropy was checked. A migration volume can depend on the supercell's size, mostly in oxides and Ge. In r²SCAN a larger supercell changed 13 of 77 migration volumes by over 10% and 0.5 Å³, with a median of 19% among those. Ten of them were among the 32 in oxides, and two among the five in Ge.", "definitions": "Strain and stress are positive in tension. The conventional cell's a lies along x and its b in the plane of x and y, and tensors are listed as xx, yy, zz, yz, xz and xy. The elastic dipole is minus the formation energy's slope in the strain, with the atoms' chemical potentials fixed. The relaxation volume is that energy's slope in the pressure, where 1 Å³ is 6.24 meV/GPa. It's the crystal's change of volume at a fixed number of sites. An atom's listed neighbours are only its nearest, and may leave out bonds that are over about a tenth longer. A charged defect's values depend on where its electrons go, and have the Fermi level tied to the valence band's top unless they name the conduction band. Where a strain splits either edge, dipoles and slopes take its mean. The barrier is the saddle's energy over the lowest form's, which needn't lie beside it, and leaves out the defect's formation. The migration dipole is the saddle's less the mean over the lowest form's orientations, and a positive migration volume means that pressure raises the barrier. Under biaxial strain the crystal is a film on the named plane with a free face, and under uniaxial stress a bar along the named direction with free sides, both by linear elasticity. Slopes are for the printed orientation under each equivalent plane or direction. The series takes at each sign the one that lowers the energy most, as if the defect could turn, and does so for the form and the saddle separately, so it gives the easiest copy of this hop, which needn't be enough for long-range travel. The barrier's slopes hold only while a strain splits the lowest form's orientations by less than kT.", "notes": ["The search for this path had a lower r²SCAN barrier in a larger supercell, so the barrier here, and any rate from it, probably depends on the cell's size.", "This charge needn't be the stable one at a given Fermi level.", "The series changes the barrier by more than the margin at which the search met another form. No such rival was strained, so at the larger strains this needn't be the barrier to travel.", "Without strain, one such path runs only along one line, or any equivalent one, and the search found none as low that spreads further."], "host_crystal": {"space_group": "P4_2/mnm", "a_b_c_Å": {"r²SCAN": [4.412, 4.412, 2.87], "HSE06": [4.408, 4.408, 2.861], "PBEsol": [4.428, 4.428, 2.884]}, "volume_per_atom_Å3": {"r²SCAN": 9.31, "HSE06": 9.27, "PBEsol": 9.42}, "bulk_modulus_GPa": {"r²SCAN": 241, "HSE06": 244, "PBEsol": 220}, "elastic_constants_in_r²SCAN_GPa": {"C11": 324, "C12": 181, "C13": 177, "C33": 581, "C44": 157, "C66": 259}, "band_gap_eV": {"r²SCAN": 2.5, "HSE06": 3.85, "PBEsol": 1.58}, "gap_under_pressure_meV_per_GPa": {"r²SCAN": 51.4, "HSE06": 52.8, "PBEsol": 51.4}}, "lowest_form": {"charge": 3, "net_spin_μB": 0, "structure_in_r²SCAN": {"point_group_within_0.1_Å": "m", "in_words": "One Au lies between the sites, with 3 O at 1.89 to 1.97 Å, 1 O at 2.26 Å, 1 Ge at 2.53 Å and 2 Ge at 2.73 Å. One Ge lies between the sites, with 4 O at 1.73 to 1.82 Å. A site of Ge, which in the perfect crystal has 6 neighbours at a mean 1.89 Å, is empty, with 4 O at 1.92 to 2.04 Å and 2 O at 2.31 Å from its middle. The host's other largest moves are O by 0.47 Å, O by 0.47 Å and O by 0.31 Å.", "nearest_atoms_Å": ["Ge -0.35 -1.27 0.00", "Au 0.43 1.13 0.00", "O 1.38 -1.27 0.00", "O -1.01 -0.79 1.54", "O -1.01 -0.79 -1.54", "O -1.35 -2.79 0.00", "O 0.78 1.21 -1.85", "O 0.78 1.21 1.85", "O -1.51 1.44 0.00", "O 2.68 1.39 0.00", "Ge 2.21 2.50 1.55", "Ge 2.21 2.50 -1.55"]}, "Bader_charges_and_volumes_in_r²SCAN": "Au +1.20 e and 13.0 Å³; Ge +2.47 e and 6.5 Å³; the perfect host's Ge +2.61 e and 5.9 Å³; the perfect host's O -1.31 e and 11.0 Å³", "elastic_dipole_eV": {"r²SCAN": [41.3, 34.5, 46.6, 0.0, 0.0, 4.1], "HSE06": [41.6, 35.2, 46.2, 0.0, 0.0, 3.8], "PBEsol": [38.5, 31.0, 42.9, 0.0, 0.0, 3.8]}, "relaxation_volume_Å3": {"r²SCAN": 26.1, "HSE06": 26.0, "PBEsol": 26.1}, "relaxation_volume_with_the_Fermi_level_at_the_conduction_band_Å3": {"r²SCAN": 50.8, "HSE06": 51.3, "PBEsol": 50.8}}, "saddle": {"charge": 3, "net_spin_μB": 0, "structure_in_r²SCAN": {"point_group_within_0.1_Å": "-4", "in_words": "One Au lies between the sites, with 4 O at 2.00 Å and 4 Ge at 2.69 Å. The host's other largest moves are Ge by 0.39 Å, Ge by 0.39 Å, Ge by 0.39 Å and Ge by 0.39 Å.", "nearest_atoms_Å": ["Au 0.00 0.00 0.00", "O -1.62 0.99 0.62", "O -0.99 -1.62 -0.62", "O 1.62 -0.99 0.62", "O 0.99 1.62 -0.62", "Ge -0.08 -2.58 0.78", "Ge 2.58 -0.08 -0.78", "Ge 0.08 2.58 0.78", "Ge -2.58 0.08 -0.78"]}, "Bader_charges_and_volumes_in_r²SCAN": "Au +1.08 e and 12.8 Å³", "elastic_dipole_eV": {"r²SCAN": [48.1, 48.1, 19.8, 0.0, 0.0, 0.0], "HSE06": [49.3, 49.3, 19.4, 0.0, 0.0, 0.0], "PBEsol": [43.0, 43.0, 18.8, 0.0, 0.0, 0.0]}, "relaxation_volume_Å3": {"r²SCAN": 29.0, "HSE06": 29.5, "PBEsol": 28.7}, "relaxation_volume_with_the_Fermi_level_at_the_conduction_band_Å3": {"r²SCAN": 53.7, "HSE06": 54.9, "PBEsol": 53.4}}, "hop": {"largest_moves_between_its_ends": "Au by (0.0, 0.0, 1.4) Å", "barrier_eV": {"r²SCAN": 0.94, "HSE06": 0.94, "PBEsol": 0.81}, "migration_dipole_eV": {"r²SCAN": [10.1, 10.1, -26.8, 0.0, 0.0, 0.0], "HSE06": [10.8, 10.8, -26.8, 0.0, 0.0, 0.0], "PBEsol": [8.2, 8.2, -24.1, 0.0, 0.0, 0.0]}, "migration_volume_Å3": {"r²SCAN": 2.9, "HSE06": 3.5, "PBEsol": 2.5}, "slopes_of_the_barrier": {"meV_per_%_of_biaxial_strain": {"(0 0 1)": {"r²SCAN": -367, "HSE06": -379, "PBEsol": -315}}, "meV_per_%_of_strain_under_uniaxial_stress": {"[1 0 0], [0 1 0]": {"r²SCAN": -97, "HSE06": -104, "PBEsol": -78}}}, "classical_rates_with_an_assumed_prefactor_of_1e13_per_s": {"at_400_°C": {"log10_of_hops_per_s": {"r²SCAN": 5.9, "HSE06": 5.9, "PBEsol": 6.9}, "factor_at_1_GPa_of_pressure": {"r²SCAN": 0.73, "HSE06": 0.68, "PBEsol": 0.76}, "range_of_the_methods_in_decades": 1.0}}}, "agreement_of_the_methods": "Each of the defect's volumes and slopes has 3 methods. Of the 7 that aren't close to zero, they agree on every sign, and their range is a median 3% of the largest size.", "series_in_r²SCAN": {"hydrostatic_pressure": {"volume_change_%": [-1.5, 0.0, 1.5], "pressure_GPa": [3.79, 0.0, -3.44], "lowest_form": {"mean_distance_from_Au_to_its_3_nearest_O_Å": [1.908, 1.914, 1.919]}, "saddle": {"mean_distance_from_Au_to_its_4_nearest_O_Å": [1.993, 1.995, 1.998]}, "barrier_eV": [1.003, 0.945, 0.874]}, "biaxial_strain_on_(0 0 1)": {"strain_%": [-2.0, -1.0, 0.0, 1.0, 2.0], "stress_GPa": [-8.91, -4.21, 0.0, 3.72, 6.98], "volume_change_per_unit_strain": 1.39, "lowest_form": {"mean_distance_from_Au_to_its_3_nearest_O_Å": [1.905, 1.91, 1.914, 1.918, 1.921]}, "saddle": {"mean_distance_from_Au_to_its_4_nearest_O_Å": [1.993, 1.993, 1.995, 1.999, 2.002]}, "barrier_eV": [1.558, 1.287, 0.945, 0.563, 0.167]}, "uniaxial_stress_along_[1 0 0]_unless_another_is_named": {"strain_%": [-1.0, 0.0, 1.0], "stress_GPa": [-2.09, 0.0, 2.06], "volume_change_per_unit_strain": 0.37, "lowest_form": {"direction": ["[0 1 0]", null, "[1 0 0]"], "mean_distance_from_Au_to_its_3_nearest_O_Å": [1.914, 1.914, 1.917]}, "saddle": {"mean_distance_from_Au_to_its_4_nearest_O_Å": [1.995, 1.995, 1.996]}, "barrier_eV": [1.097, 0.945, 0.897]}}, "run_times": ["r²SCAN relaxation and search for lower states of the perfect supercell, in the DFT code (144 atoms): 155 s on 8 vCPUs (Intel Xeon).", "r²SCAN relaxation and search for lower states, in the DFT code (145 atoms): 238 s on 8 vCPUs (AMD EPYC 9755).", "r²SCAN relaxations and searches for lower states under strain of the perfect supercell, in the DFT code, 4 runs (144 atoms): 183 to 333 s each on 8 vCPUs (AMD EPYC).", "r²SCAN relaxations and searches for lower states under strain, in the DFT code (145 atoms): 1,782 s on 8 vCPUs (AMD EPYC 9755).", "r²SCAN saddle search and search for lower states, in the DFT code (145 atoms): 917 s on 8 vCPUs (AMD EPYC 9755).", "r²SCAN saddle searches and searches for lower states under strain, in the DFT code (145 atoms): 2,393 s on 8 vCPUs (AMD EPYC 9755).", "HSE06 relaxation and search for lower states of the perfect supercell, in the DFT code (144 atoms): 21 s on one H200.", "HSE06 relaxation and search for lower states, in the DFT code (145 atoms): 27 s on one H100.", "HSE06 saddle search and search for lower states, in the DFT code (145 atoms): 27 s on one H100.", "PBEsol relaxation and search for lower states of the perfect supercell, in the DFT code (144 atoms): 51 s on 8 vCPUs (AMD EPYC).", "PBEsol relaxation and search for lower states, in the DFT code (145 atoms): 138 s on 8 vCPUs (AMD EPYC 9755).", "PBEsol saddle search and search for lower states, in the DFT code (145 atoms): 116 s on 8 vCPUs (AMD EPYC 9755)."]}